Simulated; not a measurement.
{"formula": "Ba2CaPbSe4", "space_group": "P2/m", "property": "effective masses", "method": {"name": "r²SCAN+rVV10 without spin–orbit coupling or phonons, as the bare bands' conductivity masses, averaged over each edge's carriers at 300 K", "program": "The DFT code and BoltzTraP2 26.3.1", "known_error": "Without spin–orbit coupling, masses in compounds of Tl, Pb, Bi, Po or At can be far off, and in our tests on two lead chalcogenides were about four times the measured ones or more."}, "notes": ["A carrier's mass is the harmonic mean over directions.", "The distance to the next band is the least at one k-point, among the states within 0.1 eV of the edge.", "Spin–orbit coupling on its heavy atoms can change the masses markedly.", "Coordinates of k are in the reciprocal axes of the conventional cell.", "The remaining notes are on the crystal's structure and ground state.", "The gap in r²SCAN+rVV10 is typically 20 to 30% too narrow, by our tests.", "With spin–orbit coupling a gap in r²SCAN+rVV10 is usually too narrow, so it needn't be nearer the real one than the gap without."], "caution": "Some of these results are doubtful; see the notes after them.", "values": {"electron_mass_mₑ": 0.47, "electron_masses_by_direction_mₑ": {"along b": 0.39, "at 2° from [101]": 0.41, "at 2° from [10−1]": 0.77}, "electron_density_of_states_mass_mₑ": 0.71, "effective_density_of_conduction_states_at_300_K_per_cm3": 1.5e+19, "conduction_bottom_at": "Γ", "distance_to_the_next_conduction_band_eV": 0.02, "hole_mass_mₑ": 0.82, "hole_masses_by_direction_mₑ": {"at 3° from the normal to the ab plane": 0.6, "along b": 0.8, "at 3° from a": 1.4}, "hole_density_of_states_mass_mₑ": 1.0, "effective_density_of_valence_states_at_300_K_per_cm3": 2.5e+19, "valence_top_at": "zone-boundary point k = (0, 0, 0.5)", "distance_to_the_next_valence_band_eV": 0.48}, "structure": {"cell": {"a": 7.716, "b": 4.467, "c": 7.774, "beta": 109.41}, "sites": [["Ba", "1a", 0, 0, 0], ["Ba", "1f", 0, 0.5, 0.5], ["Ca", "1e", 0.5, 0.5, 0], ["Pb", "1g", 0.5, 0, 0.5], ["Se", "2m", 0.2725, 0, 0.7634], ["Se", "2n", 0.2689, 0.5, 0.2498]], "relaxed_in": "r²SCAN+rVV10", "starting_structure": "a calculated one from the Alexandria database"}, "ground_state": {"method": "r²SCAN+rVV10", "program": "dft", "energy_above_hull_meV_per_atom": 33, "magnetic_order": "none"}, "notes_on_the_results": {"notes": ["With spin–orbit coupling the conduction bottom is at the zone-boundary point k = (0.5, 0, 0), so the electrons' masses may differ from these."]}, "run_times": {"this_property": ["r²SCAN+rVV10 single point with band energies, 5 runs (8 atoms, 36 k-points): from 7 s (bands at 72 k-points) to 41 s (bands at 320 k-points) on 16 vCPUs (Intel Xeon), summing to 1.7 min.", "r²SCAN+rVV10 single point with band energies (8 atoms, 36 k-points, bands at 52 k-points): 26 s on 4 vCPUs (Intel Xeon).", "BoltzTraP2, band interpolation and Boltzmann transport (8 atoms, 4 bands, 640 irreducible k-points): 28 s on 4 vCPUs (AMD EPYC).", "Together these used 31 vCPU-minutes."]}}